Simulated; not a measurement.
{"formula": "Mg3Ni2AuIn3", "space_group": "P-62m", "property": "plasma frequency and Fermi velocity", "method": {"name": "r²SCAN", "program": "The DFT code and BoltzTraP2 26.3.1", "known_error": "In our tests on 28 metals, its plasma frequencies missed the measured ones by 13% in the median and were mostly too high, most of all in the magnets Fe and FeSn, at 1.7 and 2.6 times the measured."}, "notes": ["BoltzTraP2 interpolated the bands from 285 irreducible k-points. The sums over the Fermi surface are at 300 K, without spin–orbit coupling. The plasma frequency is Drude's, unscreened. All electrons are taken to have one mean free path λ, which isn't calculated. Correlations that make electrons heavier are left out."], "structure": {"cell": {"a": 7.555, "c": 3.216}, "sites": [["Mg", "3f", 0.2854, 0, 0], ["Ni", "2c", "1/3", "2/3", 0], ["Au", "1b", 0, 0, 0.5], ["In", "3g", 0.6116, 0, 0.5]], "relaxed_in": "r²SCAN", "starting_structure": "a calculated one from the Alexandria database"}, "values": {"plasma_frequency_eV": 4.72, "rms_fermi_velocity_1e5_m_per_s": 7.56, "resistivity_times_mean_free_path_1e-16_ohm_m2": 18.1, "lowest_plasma_frequency_eV": 4.42, "highest_plasma_frequency_eV": 4.86, "resistivity_times_mean_free_path_along_best_axis_1e-16_ohm_m2": 18.0, "resistivity_times_mean_free_path_along_worst_axis_1e-16_ohm_m2": 18.1}, "ground_state": {"method": "r²SCAN", "program": "dft", "energy_above_hull_meV_per_atom": 103, "magnetic_order": "none"}, "notes_on_the_results": {"notes": ["The plasma frequency is 4.86 eV in the ab plane and 4.42 along c, with a root mean square of 4.72. On their own k-mesh, these sums have 0.26 states per eV and atom at the Fermi level.", "The resistivity times λ is 18.1 × 10⁻¹⁶ Ω m² in the ab plane and 18.0 along c, with a harmonic mean of 18.1."]}, "run_times": {"this_property": ["r²SCAN single point with band energies, 2 runs (9 atoms, 324 k-points): 37 s (bands at 56 k-points) and 56 s (bands at 132 k-points) on 4 vCPUs (Intel Xeon).", "r²SCAN single point with band energies, 3 runs (9 atoms, 324 k-points): from 20 s (bands at 285 k-points) to 22 s (bands at 320 k-points) on 16 vCPUs (AMD EPYC), summing to 63 s.", "BoltzTraP2, band interpolation and Boltzmann transport, 3 runs (9 atoms, 6 bands): from 9 s (56 irreducible k-points) to 12 s (285 irreducible k-points) on 4 vCPUs (AMD EPYC), summing to 30 s.", "Together these used 25 vCPU-minutes."]}}